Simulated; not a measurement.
{"formula": "Ge2O3", "space_group": "R-3", "property": "one free layer's structure and bands, and the energy to peel it off the crystal", "method": {"name": "r²SCAN+rVV10, with HSE06 for the gap that is marked so", "program": "dft", "known_error": "In our tests its exfoliation energies lay within the wide scatter of measurements for three crystals and 35% under the one measurement for a fourth, the gaps of 11 monolayers were on average a fifth narrower than tunnelling spectra give on a substrate (which itself narrows them), and the ionisation energies of three dichalcogenides were within 0.15 eV of the usual values on a substrate, so that with the narrow gaps their affinities came out 0.4 to 0.6 eV too large, while wide-gap BN's ionisation energy was 1.5 eV too small. Those tests were all without HSE06."}, "notes": ["The layer's values leave out spin–orbit coupling.", "The layer was relaxed with about 14 Å of vacuum between its images, keeping its symmetry, and wasn't tested for distortions or unstable vibrations. Its cell is converged to about 0.3% by its stress, with any steps made between relaxations in fixed cells.", "The space group and the ground state are the bulk crystal's, as are the sizes of the errors in the later notes, though their warnings about the method hold for the layer too.", "The remaining notes are on the crystal's structure and ground state.", "The gap in r²SCAN+rVV10 is typically 20 to 30% too narrow, by our tests."], "caution": "Some of these results are doubtful; see the notes after them.", "structure": {"free_layer": {"layer_group_in_its_standard_setting": "p-31m", "cell": {"a": 4.837, "b": 4.837, "gamma": 120.0}, "columns": ["element", "x", "y", "height_Å"], "atoms": [["Ge", 0.0, 0.0, -2.043], ["Ge", 0.3333, 0.6667, 0.0], ["Ge", 0.6667, 0.3333, 0.0], ["Ge", 0.0, 0.0, 2.043], ["O", 0.0, 0.6495, -1.038], ["O", 0.3505, 0.3505, -1.038], ["O", 0.6495, 0.0, -1.038], ["O", 0.0, 0.3505, 1.038], ["O", 0.3505, 0.0, 1.038], ["O", 0.6495, 0.6495, 1.038]], "relaxed_in": "r²SCAN+rVV10"}, "bulk_crystal": {"cell": {"a": 4.837, "c": 19.571}, "sites": [["Ge", "6c", 0, 0, 0.1042], ["Ge", "6c", 0, 0, 0.3331], ["O", "18f", 0.0007, 0.3507, 0.053]], "relaxed_in": "r²SCAN+rVV10", "starting_structure": "a calculated one from the Open Quantum Materials Database"}}, "values": {"exfoliation_energy_meV_per_Å2": 16.6, "exfoliation_energy_meV_per_atom": 34, "layer_band_gap_eV": 4.42, "layer_gap_is_direct": null, "layer_least_direct_gap_eV": 4.49, "layer_least_direct_gap_at": "Γ", "layer_band_gap_hse06_eV": 5.03, "layer_ionisation_energy_eV": 6.29, "layer_electron_affinity_eV": 1.88, "layer_magnetic_order": "none", "layer_thickness_between_outermost_nuclei_Å": 4.09, "layer_strain_when_freed_percent": 0.0, "layer_spacing_in_the_crystal_Å": 6.52, "shortest_contact_between_layers_Å": 3.71}, "ground_state": {"method": "r²SCAN+rVV10", "program": "dft", "energy_above_hull_meV_per_atom": 105, "magnetic_order": "none"}, "notes_on_the_results": {"notes": ["The layer's gap comes out indirect, with its valence top at K and its conduction bottom at Γ, but by under 0.1 eV, too little for the method to settle.", "In HSE06, by the DFT code, at the same positions and without spin–orbit coupling, the layer's gap is 5.03 eV, indirect by 0.12 eV. The crystal's gap in HSE06 is 3.89 eV.", "The shortest contact between the crystal's layers is Ge–Ge, which may be partly a chemical bond, unlike those in the van der Waals crystals of our tests."]}, "run_times": {"this_property": ["r²SCAN+rVV10 single point, 4 runs (10 atoms): from 5 s to 12 s (both of those: 5×5×5 k-mesh) on 4 vCPUs (AMD EPYC), summing to 28 s.", "r²SCAN+rVV10 relaxation in a fixed cell, 2 runs (10 atoms, 25 k-points, cell with vacuum): 9 s (3 steps) and 10 s (5 steps) on 4 vCPUs (AMD EPYC).", "r²SCAN+rVV10 single point with band energies, 2 runs (10 atoms, 25 k-points, cell with vacuum): 8 s (bands at 10 k-points) and 13 s (bands at 30 k-points) on 4 vCPUs (AMD EPYC).", "HSE06 single point with band energies, 2 runs (10 atoms): 12 s (49 k-points, bands at 2 k-points) and 28 s (16 k-points, bands at 4 k-points, cell with vacuum) on 16 vCPUs (AMD EPYC).", "Together these used 15 vCPU-minutes."]}}